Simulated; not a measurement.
{"formula": "ScInAl2", "space_group": "P4/mmm", "property": "plasma frequency and Fermi velocity", "method": {"name": "r²SCAN", "program": "The DFT code and BoltzTraP2 26.3.1", "known_error": "In our tests on 28 metals, its plasma frequencies missed the measured ones by 13% in the median and were mostly too high, most of all in the magnets Fe and FeSn, at 1.7 and 2.6 times the measured."}, "notes": ["BoltzTraP2 interpolated the bands from 252 irreducible k-points. The sums over the Fermi surface are at 300 K, without spin–orbit coupling. The plasma frequency is Drude's, unscreened. All electrons are taken to have one mean free path λ, which isn't calculated. Correlations that make electrons heavier are left out."], "structure": {"cell": {"a": 4.233, "c": 4.194}, "sites": [["Sc", "1a", 0, 0, 0], ["In", "1c", 0.5, 0.5, 0], ["Al", "2e", 0, 0.5, 0.5]], "relaxed_in": "r²SCAN", "starting_structure": "a calculated one from the Alexandria database"}, "values": {"plasma_frequency_eV": 5.78, "rms_fermi_velocity_1e5_m_per_s": 8.62, "resistivity_times_mean_free_path_1e-16_ohm_m2": 14.0, "lowest_plasma_frequency_eV": 5.58, "highest_plasma_frequency_eV": 6.18, "resistivity_times_mean_free_path_along_best_axis_1e-16_ohm_m2": 12.0, "resistivity_times_mean_free_path_along_worst_axis_1e-16_ohm_m2": 15.2}, "ground_state": {"method": "r²SCAN", "program": "dft", "energy_above_hull_meV_per_atom": 55, "magnetic_order": "none"}, "notes_on_the_results": {"notes": ["The plasma frequency is 5.58 eV in the ab plane and 6.18 along c, with a root mean square of 5.78. On their own k-mesh, these sums have 0.32 states per eV and atom at the Fermi level.", "The resistivity times λ is 15.2 × 10⁻¹⁶ Ω m² in the ab plane and 12.0 along c, with a harmonic mean of 14.0."]}, "run_times": {"this_property": ["r²SCAN single point with band energies, 3 runs (4 atoms, 588 k-points): from 6 s (bands at 105 k-points) to 8 s (bands at 320 k-points) on 4 vCPUs (Intel Xeon), summing to 21 s.", "BoltzTraP2, band interpolation and Boltzmann transport, 2 runs (4 atoms): 8 s (2 bands, 105 irreducible k-points) and 10 s (3 bands, 252 irreducible k-points) on 4 vCPUs (AMD EPYC).", "Together these used 2.6 vCPU-minutes."]}}